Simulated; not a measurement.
{"formula": "TiNb(PO4)3", "space_group": "R3c", "property": "lattice thermal conductivity", "of": {"temperature_K": 300}, "method": {"name": "the phonons' Boltzmann equation with three-phonon, four-phonon and isotope scattering, and wave-like tunnelling between branches, on forces from r²SCAN", "program": "The DFT code, phono3py 4.13 and FourPhonon 1.3, with our own scripts for the force constants", "known_error": "In our tests near 300 K, some in PBEsol, crystals that were too anharmonic for this method or had imaginary modes came out at 0.3 to 4 times the measured value."}, "notes": ["The crystal is taken as perfectly ordered, and any mixing of its elements on one kind of site, as in a solid solution, would usually lower the conductivity, and greatly if their masses differ widely.", "An element's sites are numbered in the order in which the structure lists them.", "Wavevectors q are in the reciprocal axes of the conventional cell.", "The remaining notes are on the crystal's structure and ground state.", "In a wide-gap oxide of Ti, V, Nb, Ta, Mo or W, the gap in r²SCAN is typically 0 to 15% below the measured edge of absorption, by our tests."], "caution": "Some of these results are doubtful; see the notes after them.", "structure": {"cell": {"a": 8.625, "c": 22.028}, "sites": [["Ti", "6a", 0, 0, 0.0001], ["Nb", "6a", 0, 0, 0.2186], ["P", "18b", 0.0078, 0.2852, 0.1079], ["O", "18b", 0.0283, 0.2015, 0.7666], ["O", "18b", 0.0336, 0.1981, 0.0522], ["O", "18b", 0.1647, 0.4705, 0.8313], ["O", "18b", 0.1697, 0.4694, 0.1175]], "relaxed_in": "r²SCAN", "starting_structure": "a calculated one from the Materials Project"}, "values": {"conductivity_W_per_m_K": null}, "ground_state": {"method": "r²SCAN", "program": "dft", "energy_above_hull_meV_per_atom": 0, "magnetic_order": "none"}, "notes_on_the_results": {"notes": ["The conductivity isn't settled, since the calculation gives its phonons a mean width of 8.5% of their frequencies, which is too wide for the method, whose limit is 8%. That width may be the method's error, since the crystal has stiff bonds, with phonons up to 1273 cm⁻¹, and where such bonds swing, as in a molecular ion, this method can overstate four-phonon scattering. Without four-phonon scattering, whose calculated rates are unsure once they are so high, the mean width would be 4.1%. The fitted force constants give no imaginary phonon.", "The solution itself came to 1.34 W/(m K), as a mean over directions. That and the figures below may be far off, and count as no values. In our tests, crystals that were too anharmonic mostly came out at 0.4 to 0.9 times their measured conductivities, but CuI at 4 times. The force constants were fitted to the forces in 48 randomly displaced supercells, with Born charges found by perturbation theory with r²SCAN.", "By direction, the solution came to 1.38 W/(m K) in the plane of a and b, and 1.27 along c.", "The heat capacity is 1.91 MJ/(m³ K). In displacements as large as classical thermal motion's, the cubic forces are 13% of the harmonic ones. The strongest bonds set that figure, which says little of a loosely held atom. Over all the modes, most of which carry little heat, the phonons' widths are on average 8.5% of their frequencies, and would be 4.1% without four-phonon scattering. Four-phonon collisions make 26% of the scattering of those that carry the heat.", "Half of the heat is carried by phonons below 158 cm⁻¹, and nine tenths below 399, in a spectrum that reaches 1273 and whose widest gap runs from 660 to 925. Half is carried by free paths of over 0.95 nm, in modes that hold 9.5% of the heat capacity. Half is carried by phonons that are faster than 1.9 km/s, and half by those that live longer than 0.54 ps. These medians follow whichever modes still carry the heat, so more scattering can raise them.", "By frequency, in steps of 50 cm⁻¹ from zero, the shares of the heat are 9, 20, 18, 14, 13, 8, 5, 4, 4 and 1%, with 5% above 500. By branch, counted from the lowest at each wavevector, the first 6 carry 5, 5, 2, 1, 5 and 8%, and the other 96 together 73%.", "These are the 8 modes with the largest shares of the heat on this mesh of 225 wavevectors, each with its number of equivalent wavevectors, its frequency, speed and lifetime, and their joint share: branch 6 at q = (1/5, 0, 0), ×6, 74 cm⁻¹, 7.2 km/s, 0.39 ps, 2.2%; branch 6 at q = (1/5, 0, 1/3), ×6, 72 cm⁻¹, 4.1 km/s, 0.80 ps, 1.2%; branch 6 at q = (0, 1/5, 1/3), ×6, 83 cm⁻¹, 6.2 km/s, 0.33 ps, 1.1%; branch 9 at q = (0, 1/5, 4/3), ×6, 106 cm⁻¹, 4.1 km/s, 0.90 ps, 0.8%; branch 5 at q = (2/5, 0, 0), ×6, 79 cm⁻¹, 3.7 km/s, 0.94 ps, 0.8%; branch 2 at q = (1/5, 0, 0), ×6, 39 cm⁻¹, 3.6 km/s, 0.54 ps, 0.7%; branch 9 at q = (1/5, 1/5, 1), ×12, 111 cm⁻¹, 3.3 km/s, 0.59 ps, 0.7%; branch 15 at q = (1/5, 1/5, 1), ×12, 146 cm⁻¹, 3.0 km/s, 0.75 ps, 0.7%. The modes nearest Γ also stand for the longer waves that the mesh misses, so their shares, and those of the lowest frequencies, depend on the mesh. The four-phonon rates are sampled at random, so the lifetime and share of a mode that is scattered mostly that way can be far off.", "It would be 29% higher without four-phonon scattering, the same with one isotope of each element, and the same by relaxation times. Tunnelling between modes gives 65% of it, or 0.87 W/(m K), which is left out of the shares of the heat above. In grains of 100 nm, whose walls scatter every phonon, it is 1.34 W/(m K), or 100% as much. That includes 0.87 W/(m K) of tunnelling, which was calculated again with the walls' scattering added to the modes' widths. Of the heat in those grains, tunnelling aside, half is carried below 158 cm⁻¹ and nine tenths below 401, and the lowest three branches carry 13%. With tunnelling, the conductivity within such a grain is 1.37 W/(m K) along a, 1.37 along b and 1.27 along c. Tunnelling isn't calculated again for the mean values without four-phonon scattering and with one isotope of each element, but is held at 0.87 W/(m K).", "By the fitted force constants, the lowest optical mode at Γ is 31 cm⁻¹, moving the atoms mostly perpendicular to c, with 98% of its kinetic energy on O (33% on O4 and 30% on O1); and the lowest mode of the waves that double the cell, at q = (1/2, 0, 1/2), is 16 cm⁻¹, with 77% of its kinetic energy on O (22% on O2 and 21% on O3) and 15% on P. Under 40 cm⁻¹ the fit can be off by tens of cm⁻¹, and can hide a weak instability. A mode can be low because its atoms are heavy, so these shares needn't show which atom is held most loosely.", "At 300 K its phonons are strongly damped. Heat then also shifts their frequencies, which is left out, and can change the value by a third or more. The widths and the four-phonon share may be too high, and the conductivity too low, since the crystal has stiff bonds, with phonons up to 1273 cm⁻¹, and where such bonds swing, as in a molecular ion, this method can overstate four-phonon scattering.", "A separate calculation of its harmonic spectrum, by frozen waves, found no imaginary mode at its own wavevectors."]}, "run_times": {"this_property": ["Drawing of randomly displaced supercells: 3 s on 4 vCPUs (AMD EPYC).", "r²SCAN single point, 52 runs: from 9 s (102 atoms, 2 k-points) to 40 s (136 atoms, 2×2×2 k-mesh) on 16 vCPUs (AMD EPYC), summing to 17 min.", "r²SCAN DFPT permittivity and Born charges with their ground state (34 atoms, 25 k-points, further k-points of its own for the field's response): 22 s on 16 vCPUs (AMD EPYC).", "phono3py and FourPhonon, phonon Boltzmann transport with three-phonon scattering and randomly sampled four-phonon processes, after a fit of force constants to given forces (34 atoms, 225 three-phonon q-points): 7.3 min on 16 vCPUs (AMD EPYC).", "Together these used 6.5 vCPU-hours."]}}